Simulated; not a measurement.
{"formula": "K3ScNp2O9", "space_group": "P-3m1", "property": "band gap", "method": {"name": "HSE06, without phonons or spin–orbit coupling", "program": "dft", "known_error": "We have no test on such magnets, and in our tests on four magnetic dioxides of actinides HSE06 missed the measured gap by 0.3 eV on average."}, "notes": ["Spin–orbit coupling, which is left out, splits a partly filled f shell, and may change this gap markedly.", "The remaining notes are on the crystal's structure and ground state.", "A partly filled 5f shell has several states in r²SCAN, and a calculation can end in one that is up to 0.1 eV per atom above the lowest, with another gap and another ranking of the magnetic orders.", "The ground state's moments on neptunium are the spins alone, without the orbital moments that spin–orbit coupling brings. The real moments on neptunium, and their order, may be quite different, or they may vanish.", "r²SCAN puts the filled 5f levels of neptunium too high and the empty ones too low, so the real gap may be much wider than r²SCAN's, as it was by 1.5 to 2 eV in our tests of three dioxides.", "r²SCAN can choose the wrong magnetic order, or give one to a crystal that really has none."], "values": {"band_gap_eV": 3.49, "gap_type": "indirect", "valence_top_at": "K", "conduction_bottom_at": "Γ", "least_direct_gap_eV": 3.59, "least_direct_gap_at": "K", "band_gap_with_spin_orbit_eV": null}, "structure": {"cell": {"a": 5.895, "c": 7.234}, "sites": [["K", "1a", 0, 0, 0], ["K", "2d", "1/3", "2/3", 0.3388], ["Sc", "1b", 0, 0, 0.5], ["Np", "2d", "1/3", "2/3", 0.825], ["O", "3e", 0.5, 0, 0], ["O", "6i", 0.1698, 0.8302, 0.6693]], "relaxed_in": "r²SCAN", "starting_structure": "a calculated one from the Alexandria database"}, "ground_state": {"method": "r²SCAN", "program": "dft", "energy_above_hull_meV_per_atom": 12, "band_gap_eV": 1.99, "band_gap_with_spin_orbit_eV": 1.69, "magnetic_order": "antiferromagnetic"}, "notes_on_the_results": {"notes": ["HSE06 with spin–orbit coupling isn't set up here for magnets. The change that the coupling makes in r²SCAN would leave a gap of 3.19 eV, but what it does to this partly filled shell there needn't hold in HSE06."]}, "run_times": {"this_property": ["HSE06 single point with band energies, 2 runs (15 atoms, 36 k-points, bands at 3 k-points, spin-polarised): 91 s to 4.7 min each on 16 vCPUs.", "PBEsol+U single point, 2 runs (15 atoms, 18 k-points, spin-polarised): 9 to 12 s each on 4 vCPUs (Intel Xeon).", "PBEsol+U search for the lowest filling of the orbitals (15 atoms, 18 k-points, spin-polarised, light settings): 23 s on 4 vCPUs (Intel Xeon).", "Together these used 1.7 vCPU-hours."]}}